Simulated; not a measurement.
{"formula": "C2H3CuN4", "space_group": "P2_1/c", "property": "Bader charges", "method": {"name": "r²SCAN+rVV10, with Bader's analysis of the density", "program": "our DFT code", "known_error": "In our tests on over 100 crystals, our DFT code's and VASP's mean charges of an element differed by 0.01 e in the median, and by about 0.3 e at most, in perchlorates, where our DFT code's match a calculation with all the electrons."}, "notes": ["Sites are numbered by element in the order of the structure's list, and are given only where an element's atoms differ by 0.05 e or more.", "A Bader charge is not an oxidation state: in a salt it's usually smaller, and in an alloy it also counts how the atoms share the space.", "Our own script averages the atoms' charges, and gives any maximum of the density on a bond between two like atoms of a non-metal or metalloid to those atoms.", "The remaining notes are on the crystal's structure and ground state.", "The gap in r²SCAN+rVV10 is typically 20 to 30% too narrow, by our tests."], "structure": {"cell": {"a": 3.427, "b": 10.279, "c": 10.35, "beta": 97.38}, "sites": [["Cu", "4e", 0.1331, 0.1153, 0.3918], ["C", "4e", 0.0484, 0.1209, 0.7762], ["C", "4e", 0.2535, 0.2462, 0.1451], ["N", "4e", 0.0335, 0.0582, 0.6642], ["N", "4e", 0.1651, 0.1457, 0.5772], ["N", "4e", 0.1814, 0.2445, 0.7701], ["N", "4e", 0.3865, 0.134, 0.0929], ["H", "4e", 0.0371, 0.5771, 0.6368], ["H", "4e", 0.472, 0.6529, 0.4853], ["H", "4e", 0.4399, 0.5819, 0.3387]], "relaxed_in": "r²SCAN+rVV10", "starting_structure": "a measured one from the Crystallography Open Database"}, "values": {"mean_charges_e": {"Cu": 0.67, "C": 1.3, "N": -1.06, "H": 0.32}, "charges_of_unlike_sites_e": {"C1": 1.04, "C2": 1.57, "N1": -0.86, "N2": -0.84, "N3": -1.32, "N4": -1.22, "H1": 0.11, "H2": 0.42, "H3": 0.43}, "mean_basin_volumes_Å3": {"Cu": 15.5, "C": 6.1, "N": 12.5, "H": 4.2}}, "ground_state": {"method": "r²SCAN+rVV10", "program": "our DFT code", "energy_above_hull_meV_per_atom": 147, "magnetic_order": "none"}, "notes_on_the_results": {"notes": ["The remaining notes are on the crystal's structure and ground state.", "Its volume ends 7% smaller than in the measured structure from which it began. The calculation leaves out thermal and zero-point expansion."]}, "run_times": {"this_property": ["Our DFT code, r²SCAN+rVV10 single point with Bader charges (40 atoms, 108 k-points): 33 s on 16 vCPUs (AMD EPYC)."]}}